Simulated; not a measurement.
{"formula": "Hf2CuAs3", "space_group": "P-4m2", "property": "optical response and colour of a metal", "method": {"name": "r²SCAN", "program": "dft", "known_error": "In our tests on 21 metals, its reflectance near 633 nm missed the measured one by 4 percentage points in the median, but by 19 to 28 in copper, TiN and AuAl₂, and in an earlier test by 38 in VN."}, "notes": ["The spectrum is that of independent particles, without local fields or spin–orbit coupling. The free electrons' damping isn't calculated, but taken as 0.1 eV. The transitions between bands are smeared by 0.1 eV, and their lifetimes, which would smooth peaks and dips, are left out.", "A reflectance is a flat surface's at normal incidence, and the colour is that of its mirror reflection in daylight. They and ε are means over polarisations. The film is free-standing and has that mean ε, and the sunlight is AM1.5G. The sphere is far smaller than the wavelength, and a value for a range is a mean over photon energy. The dip is the lowest clear local minimum from 390 to 750 nm, and its place is only rough.", "The lowest plasmon is taken as the first energy at which ε₁ rises through zero with an ε₂ under 2, or under 5 if that zero is sharp. The strongest peak of energy loss can lie far higher. Over 8 eV ε₁ often grazes zero, so the plasmon can be many eV wide, and another zero could have counted. Its energy hasn't been tested against measurement."], "values": {"unscreened_plasma_energy_of_free_electrons_eV": 4.34, "least_unscreened_plasma_energy_over_polarisations_eV": 2.46, "polarisation_of_plasmon_and_onset": "across c", "lowest_plasmon_eV": 19.02, "interband_onset_eV": null, "reflectance_percent": {"450 nm": 39, "550 nm": 47, "633 nm": 50, "650 nm": 52}, "permittivity_at_633_nm": {"ε1": 1.5, "ε2": 18}, "dip_in_reflectance": {"wavelength_nm": 410, "reflectance_percent": 36}, "interband_ε2": {"0.5 eV": 24, "0.75 eV": 26, "1 eV": 29, "1.25 eV": 21, "1.5 eV": 20, "2 eV": 17, "3 eV": 9.9, "5 eV": 13}, "colour_CIELAB": {"L*": 75, "a*": -2, "b*": 9, "C*": 9}, "sunlight_absorbed_by_an_opaque_piece_percent": 47, "daylight_through_a_10_nm_film_percent": 28, "width_of_hyperbolic_range_eV": 0.0, "absorption_of_a_small_sphere_in_water_um2_per_um3": {"400 to 700 nm": 16, "700 to 1350 nm": 5.7}, "mean_interband_ε2_from_800_to_2500_nm": 24}, "structure": {"cell": {"a": 3.676, "c": 8.005}, "sites": [["Hf", "2g", 0, 0.5, 0.2735], ["Cu", "1a", 0, 0, 0], ["As", "1b", 0.5, 0.5, 0], ["As", "2g", 0, 0.5, 0.6299]], "relaxed_in": "r²SCAN", "starting_structure": "a calculated one from the Alexandria database"}, "ground_state": {"method": "r²SCAN", "program": "dft", "energy_above_hull_meV_per_atom": 77, "magnetic_order": "none"}, "notes_on_the_results": {"notes": ["The free electrons' plasma energy is 4.34 eV (5.0 across c and 2.5 along c). The plasmon is given for light polarised across c, where the crystal conducts best. That polarisation's ε₁ first rises through zero at 1.54 eV, but with an ε₂ of 17 that is too damped to count as a plasmon. The lowest zero that is sharp, or has little loss, is the plasmon at 19.02 eV.", "Up to 8 eV, the mean ε₂ of the transitions between bands has local peaks of 30 at 0.9 eV and 16 at 3.7 eV. For light polarised across c, the ε₂ of the transitions between bands is already over 1 at 0.3 eV, the lowest energy that is looked at, so no onset is given. A clear window, in which it stays under 1 just above the plasmon, is looked for only where the plasmon lies under 5 eV.", "At 633 nm, depending on the polarisation, it reflects 49% across c and 53% along c, a contrast of 4 points.", "Between 0.5 and 5 eV, a small sphere of it in water absorbs with its most prominent peak at 2.73 eV, where its cross-section for each volume is 22 μm² per μm³ and ε is 1.5 + 10i for the polarisation that absorbs most. By 5 eV that cross-section has risen further, to 37. The sphere's plasmon needs ε₁ near −3.5 and a small ε₂.", "From 3.67 eV to 4.89 eV, ε₁ is negative for one polarisation and positive for another, and that is the widest of several such stretches. But to count as hyperbolic it has to be larger in size than ε₂ in both, and no such range is 0.05 eV wide. Within that stretch it comes nearest at 3.96 eV, where ε is 6.6 + 14i across c and −3.4 + 15i along c."]}, "run_times": {"this_property": ["r²SCAN single point with independent-particle optics (6 atoms, 576 k-points, 103 bands, k·p interpolation between the k-points): 70 s on 4 vCPUs (AMD EPYC)."]}}